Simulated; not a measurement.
{"formula": "BaSn2S5", "space_group": "Pccn", "property": "relaxed structure and ground state", "method": {"name": "HSEsol", "program": "dft", "in_general": "The crystal is relaxed with density functional theory in a plane-wave PAW code, using HSEsol, a hybrid of PBEsol with a quarter of exact exchange at short range, with spin. DFT starts from a learned potential's guess (PET-MAD or PET-OMat) where that lies near the starting structure, and from the starting structure too where the guess goes far. A few collinear magnetic orders are tried wherever a moment survives, and the relaxation keeps the starting symmetry unless such an order lowers it. All this is at 0 K, for perfectly ordered crystals, without zero-point energy, spin–orbit coupling, a Hubbard U or long-range dispersion forces. Here r²SCAN relaxes each crystal first and searches its magnetic orders. HSEsol then relaxes it again on a coarser k-mesh, and its energy is corrected to the usual mesh by the change that r²SCAN shows between the two. In HSE06, where we tested it, that leaves an error of about 2 meV per atom in an insulator, and up to 20 in a metal. Where both functionals give a crystal no moments and a gap of over 0.15 eV, and r²SCAN shows that the coarser mesh displaces its structure, that is corrected in the same way.", "caveats": ["HSEsol keeps HSE06's screening length, which HSE06's authors chose partly by its agreement with 13 solids' measured band gaps, and this crystal may have been among them."]}, "values": {"volume_Å3_per_atom": 24.89, "density_g_per_cm3": 4.46, "formation_energy_eV_per_atom": -0.974, "band_gap_eV": 2.58, "least_direct_gap_eV": 2.64, "magnetic_order": "none"}, "structure": {"cell": {"a": 6.634, "b": 10.581, "c": 11.348}, "sites": [["Ba", "4c", 0.25, 0.25, 0.1982], ["Sn", "8e", 0.2465, 0.5595, 0.4729], ["S", "4d", 0.25, 0.75, 0.3466], ["S", "8e", 0.0495, 0.5281, 0.6493], ["S", "8e", 0.0712, 0.1351, 0.4354]], "relaxed_in": "HSEsol", "starting_structure": "a measured one from the Crystallography Open Database", "before_relaxation": {"space_group": "Pccn", "cell": {"a": 6.674, "b": 10.607, "c": 11.394}, "sites": [["Ba", "4c", 0.25, 0.25, 0.198], ["Sn", "8e", 0.2465, 0.5596, 0.4728], ["S", "4d", 0.25, 0.75, 0.3455], ["S", "8e", 0.0501, 0.5292, 0.6492], ["S", "8e", 0.0702, 0.1349, 0.4349]]}}, "measured": ["Measured at an unlisted temperature: a = 6.674 Å, b = 10.607 Å and c = 11.394 Å (Luo et al., Inorganic Chemistry, 2012; COD 4331672). The relaxed volume is 1.2% smaller. In the measured cell, the relaxed fractional coordinates put every atom within 0.02 Å of its measured place."], "notes_on_the_results": {"notes": ["Relaxed BaSn₂S₅: space group Pccn, 32 atoms in the primitive cell, 24.89 Å³ per atom, 4.46 g/cm³", "Neighbours: Ba has 10 S at 3.18 to 3.53 Å. Sn has 5 S at 2.41 to 2.58 Å [SnS₅ trigonal bipyramid]. S1 has 2 Sn at 2.47 Å (109° apart) and 2 Ba at 3.36 Å. S2 has 2 Sn at 2.41 and 2.58 Å (91° apart) and 2 Ba at 3.28 and 3.53 Å. S3 has 2 Sn at 2.43 and 2.52 Å (95° apart) and 2 Ba at 3.18 and 3.43 Å. The shortest Sn–Sn distance is 3.56 Å.", "Formation energy: −0.974 eV per atom, from bcc Ba (space group Im-3m), grey Sn (space group Fd-3m) and orthorhombic S₈ (space group Fddd).", "Magnetism: no moments.", "r²SCAN had relaxed the crystal to 26.03 Å³ per atom.", "Band gap (HSEsol): 2.58 eV, indirect, from a point near k = (0, 0, 0.39) to Γ. At their nearest, the two edges' k-points lie 0.22 Å⁻¹ apart. The least direct gap is 2.64 eV, at Γ. On this structure r²SCAN's gap is 2.16 eV, and its least direct gap is 2.22 eV. Here k is in the reciprocal axes of the conventional cell."]}, "run_times": {"this_calculation": ["The learned potential PET-MAD, first guess at the structure, which DFT may not use (32 atoms): 12 s on 4 vCPUs (AMD EPYC).", "r²SCAN single point, 2 runs (32 atoms, 12 k-points): 13 s and 64 s (spin-polarised) on 4 vCPUs.", "r²SCAN single point, 2 runs (32 atoms, 54 k-points): 9 to 10 s each on 16 vCPUs (AMD EPYC).", "r²SCAN relaxation (32 atoms, 12 k-points, 5 steps): 10 s on 16 vCPUs (AMD EPYC).", "HSEsol relaxation (32 atoms, 12 k-points, 6 steps): 8.6 min on 32 vCPUs (AMD EPYC).", "r²SCAN single point with band energies, 3 runs (32 atoms, 12 k-points): from 6 s (bands at 7 k-points) to 16 s (bands at 48 k-points) on 16 vCPUs (AMD EPYC), summing to 32 s.", "HSEsol single point with band energies (32 atoms, 8 k-points, bands at 3 k-points): 4.6 min on 32 vCPUs (AMD EPYC).", "Together these used 7.4 vCPU-hours."]}}